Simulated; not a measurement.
{"formula": "Na2YSbTe4", "space_group": "P2/m", "property": "refractive index and optical absorption", "method": {"name": "r²SCAN+rVV10 by independent particles, moved to HSE06's gap, without excitons, local fields, phonons or spin–orbit coupling", "program": "dft", "known_error": "In our tests on 54 crystals with direct gaps over 1.2 eV, it missed the refractive index measured below the gap by 3% on average, while Abbe numbers were about a quarter too high, and absorption near the edge was often only half the measured."}, "notes": ["If p, d or f levels of Sb and Te form a band edge, spin–orbit coupling mixes them, which can shrink the spread between polarisations.", "The onsets share the error of HSE06's gap. In our tests on 150 semiconductors to which it gave 1 to 4 eV, HSE06 missed the measured gap by 0.3 eV on average, and was up to about 1 eV too narrow in ionic ones.", "Coordinates of k are in the reciprocal axes of the conventional cell.", "The remaining notes are on the crystal's structure and ground state.", "The gap in r²SCAN+rVV10 is typically 20 to 30% too narrow, by our tests."], "caution": "Some of these results are doubtful; see the notes after them.", "values": {"refractive_index_at_long_wavelengths": 3.22, "electronic_permittivity": 10.3, "refractive_index_at_589_nm": 4.6, "refractive_index_at_589_nm_by_polarisation": {"nearly perpendicular to the ab plane": 3.66, "at 4° from a": 4.92, "along b": 5.1}, "birefringence_at_long_wavelengths": 0.378, "birefringence_at_589_nm": 1.434, "abbe_number": null, "onset_of_direct_absorption_at_1_per_μm_eV": 1.89, "onset_above_band_gap_eV": 0.49, "onset_of_direct_absorption_at_10_per_μm_eV": 2.17, "direct_absorption_at_589_nm_per_μm": 5.3, "efficiency_of_an_ideal_solar_cell_0.5_μm_thick_by_direct_absorption_percent": 18.4}, "structure": {"cell": {"a": 7.655, "b": 4.392, "c": 7.835, "beta": 108.76}, "sites": [["Na", "1a", 0, 0, 0], ["Na", "1e", 0.5, 0.5, 0], ["Y", "1f", 0, 0.5, 0.5], ["Sb", "1g", 0.5, 0, 0.5], ["Te", "2m", 0.2462, 0, 0.7339], ["Te", "2n", 0.2562, 0.5, 0.2659]], "relaxed_in": "r²SCAN+rVV10", "starting_structure": "a calculated one from the Alexandria database"}, "ground_state": {"method": "r²SCAN+rVV10", "program": "dft", "energy_above_hull_meV_per_atom": 5, "magnetic_order": "none"}, "notes_on_the_results": {"notes": ["Every transition is moved up by 0.24 eV, which makes the least direct gap 1.72 eV, as in HSE06. The band gap in HSE06 is 1.41 eV, and without phonons nothing is absorbed between the two.", "The transition across r²SCAN+rVV10's least direct gap, at the zone-boundary point k = (0.5, 0, 0), is allowed: its Kane energy 2|p|²/m is 1.69 eV, as a mean over polarisations.", "Some polarisation reaches 1 per μm at 1.76 eV, and at 2.13 eV all of them do, a spread of 0.37 eV. The first polarisation lies at 4° from a and the last at 5° from c, 80° apart.", "Up to 9 eV, the mean ε₂, smoothed by 0.1 eV, has peaks of 15 at 2.5 eV and 19 at 3.1 eV.", "Light of 589 nm lies above the direct gap, so the index there is the real part of a complex one, which we haven't tested and which can change fast with the wavelength. The mean index rises by 0.0960 from 656 to 486 nm, for an Abbe number of 37.7, which doesn't count, since the crystal absorbs at or near those wavelengths.", "Sunlight (AM1.5G) offers 32.7 mA/cm² above the band gap of 1.41 eV, of which a film 500 nm thick on a mirror, with no reflection at its front, absorbs 18.3 by direct transitions. With only the radiative loss of a perfect absorber with that gap, a film's efficiency would be 18.4%. With so indirect a gap a real film also absorbs with a phonon's help, as silicon does, and could be far more efficient.", "Spin–orbit coupling, which is left out, narrows the least direct gap by 0.21 eV, and may move the onsets by as much. The absorption at 589 nm could then be much stronger."]}, "run_times": {"this_property": ["HSE06 single point with band energies (8 atoms, 54 k-points, bands at 10 k-points): 48 s on 16 vCPUs (Intel Xeon).", "r²SCAN+rVV10 single point with independent-particle optics (8 atoms, 72 k-points, 36-point k-mesh for the optics, 103 bands, k·p interpolation between the k-points): 1.7 min on 4 vCPUs (Intel Xeon).", "r²SCAN+rVV10 single point with independent-particle optics (8 atoms, 72 k-points, 1 k-point for the optics, 19 empty bands): 42 s on 4 vCPUs (Intel Xeon).", "Together these used 23 vCPU-minutes."]}}